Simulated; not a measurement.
{"formula": "ZnMn2(PO4)2·H2O", "space_group": "P2_1/c", "property": "orbital make-up of the electronic states", "method": {"name": "r²SCAN+U (U = 1.7 eV on Mn), with Löwdin's projections of the states", "program": "our DFT code", "known_error": "In our tests on eleven compounds of Cr to Ni, VASP's U, which acts on other orbitals than our DFT code's, gave the d states 1 to 9 points more of the valence edge, in one made the lowest empty state another band's, and moved the d states' centre up by up to 0.4 eV and the anion's p down by up to 0.6 in the five where those were compared, while another choice of orbitals often changes a share by 10 to 60% of itself."}, "notes": ["Our DFT code projects the states on free atoms' orbitals, made orthogonal by Löwdin's method, and our own script averages over energy, so counts and shares are approximate.", "A shell's centre is the mean energy of the middle 80% of its filled states, over all its element's atoms, and its marks are the means around their 10% and 90% points. Its count includes its share of the bonds, so a formally empty shell has one too.", "What a shell has below the lowest energy that is counted, as in the 2s bands of N, O and F, is left out, so its count can be short.", "In our tests against measurement (in arXiv:1505.05245 and arXiv:2007.11150), r²SCAN put the d states of Zn and Cd 1.6 to 3.2 eV too high.", "Energies are from the valence-band top, and states are counted down to −12 eV, or −17 for Zn 3d. A shell may have gaps between its marks, so its centre is a mean and needn't be a level. Weight in a distant band can pull a mark far out, and the centre too.", "The U lowers the filled states of the shell that it acts on and raises the empty ones, so these figures depend on its size.", "The shares of the highest filled and the lowest empty state are means over any states that are degenerate with them. Those within 0.3 eV can differ, since a flatter band nearby can outweigh that state.", "The remaining notes are on the crystal's structure and ground state.", "In our tests on oxides of divalent Mn or Ni, the gap in r²SCAN with a U was mostly too narrow, by up to 1.8 eV.", "r²SCAN+U can choose the wrong magnetic order, or give one to a crystal that really has none."], "caution": "Some of these results are doubtful; see the notes after them.", "structure": {"cell": {"a": 8.186, "b": 10.179, "c": 9.426, "beta": 118.08}, "sites": [["Zn", "4e", 0.0657, 0.1192, 0.4383], ["Mn", "4e", 0.2607, 0.6157, 0.7809], ["Mn", "4e", 0.4197, 0.6402, 0.5334], ["H", "4e", 0.1972, 0.0965, 0.8227], ["H", "4e", 0.2682, 0.1301, 0.0013], ["P", "4e", 0.0229, 0.1773, 0.1352], ["P", "4e", 0.3756, 0.5846, 0.1726], ["O", "4e", 0.0279, 0.7215, 0.7707], ["O", "4e", 0.1128, 0.063, 0.2583], ["O", "4e", 0.1503, 0.6322, 0.5167], ["O", "4e", 0.1642, 0.2338, 0.0869], ["O", "4e", 0.1721, 0.5326, 0.0935], ["O", "4e", 0.3049, 0.0854, 0.9275], ["O", "4e", 0.3925, 0.6852, 0.3001], ["O", "4e", 0.4115, 0.6499, 0.0427], ["O", "4e", 0.4913, 0.5316, 0.7524]], "relaxed_in": "r²SCAN+U (U = 1.7 eV on Mn)", "starting_structure": "a measured one from the Crystallography Open Database"}, "values": {"filled_shells": {"Zn 3d": {"electrons_per_atom": 9.9, "centre_eV": -5.2, "lower_mark_eV": -6.6, "upper_mark_eV": -3.2}, "Mn 3d": {"electrons_per_atom": 5.2, "centre_eV": -1.97, "lower_mark_eV": -4.8, "upper_mark_eV": -0.2}, "H 1s": {"electrons_per_atom": 0.4, "centre_eV": -8.23, "lower_mark_eV": -9.0, "upper_mark_eV": -5.5}, "P 3p": {"electrons_per_atom": 1.0, "centre_eV": -6.09, "lower_mark_eV": -7.2, "upper_mark_eV": -3.3}, "O 2p": {"electrons_per_atom": 5.1, "centre_eV": -4.09, "lower_mark_eV": -7.6, "upper_mark_eV": -1.4}}, "shares_within_0.3_eV_of_the_valence_band_top_percent": {"Mn 3d": 56, "O 2p": 38, "P 3p": 1, "the rest": 4}, "shares_within_0.3_eV_of_the_conduction_band_bottom_percent": {"H 1s": 5, "O 2p": 5, "Mn 3d": 1, "P 3p": 1, "the rest": 88}, "shares_of_the_highest_filled_state_percent": {"Mn 3d": 55, "O 2p": 41, "the rest": 4}, "shares_of_the_lowest_empty_state_percent": {"H 1s": 6, "O 2p": 3, "Mn 3d": 1, "the rest": 90}}, "ground_state": {"method": "r²SCAN+U", "program": "our DFT code", "energy_above_hull_meV_per_atom": 0, "magnetic_order": "antiferromagnetic"}, "notes_on_the_results": {"notes": ["The rest of the states lies in shells that aren't named, such as most elements' outer s, or in no orbital, as between the atoms. At the conduction-band bottom it is so large that the named shells are a poor description. Most metals' empty p shells aren't projected on, so their neighbours' counts and shares take in part of that weight.", "The remaining notes are on the crystal's structure and ground state.", "In rougher runs, whose k-points may differ, another magnetic order lies only 1.8 meV per Mn above the one that is given, and has a gap in r²SCAN+U that is about 0.3 eV narrower."]}, "run_times": {"this_property": ["Our DFT code, r²SCAN+U single point with density of states (64 atoms, 36 k-points, 336-point k-mesh for the density of states, spin-polarised): 20 min on 16 vCPUs (AMD EPYC)."]}}